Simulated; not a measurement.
{"formula": "Ca2V2O7", "space_group": "P-1", "property": "orbital make-up of the electronic states", "method": {"name": "r²SCAN, with Löwdin's projections of the states", "program": "our DFT code", "known_error": "In our tests on 61 crystals, our DFT code and VASP agreed within 0.05 eV on a centre and 1 point on a share nine times in ten, but another choice of orbitals often changes a share by 10 to 60% of itself, and typically moves a centre by 0.1 eV, or by 0.3 for an early metal's d and 0.7 for a metal's p."}, "notes": ["Our DFT code projects the states on free atoms' orbitals, made orthogonal by Löwdin's method, and our own script averages over energy, so counts and shares are approximate.", "A shell's centre is the mean energy of the middle 80% of its filled states, over all its element's atoms, and its marks are the means around their 10% and 90% points. Its count includes its share of the bonds, so a formally empty shell has one too.", "What a shell has below the lowest energy that is counted, as in the 2s bands of N, O and F, is left out, so its count can be short.", "Energies are from the valence-band top, and states are counted down to −12 eV. A shell may have gaps between its marks, so its centre is a mean and needn't be a level. Weight in a distant band can pull a mark far out, and the centre too.", "The shares of the highest filled and the lowest empty state are means over any states that are degenerate with them. Those within 0.3 eV can differ, since a flatter band nearby can outweigh that state.", "The rest of the states lies in shells that aren't named, such as most elements' outer s, or in no orbital, as between the atoms. Most metals' empty p shells aren't projected on, so their neighbours' counts and shares take in part of that weight.", "The empty d shell of Ca is projected on for the shares, and not for the counts.", "The d shell of Ca is wide enough to take in part of the neighbours' states, so its weight in the filled states can be too high.", "The remaining notes are on the crystal's structure and ground state.", "In our tests on thirteen oxides of pentavalent V, the gap in r²SCAN was from 13% narrower than the measured one to 30% wider, and more often wider."], "values": {"filled_shells": {"V 3d": {"electrons_per_atom": 2.9, "centre_eV": -2.99, "lower_mark_eV": -3.9, "upper_mark_eV": -1.8}, "O 2p": {"electrons_per_atom": 4.9, "centre_eV": -1.86, "lower_mark_eV": -3.6, "upper_mark_eV": -0.4}}, "shares_within_0.3_eV_of_the_valence_band_top_percent": {"O 2p": 96, "V 3d": 1, "Ca 3d": 1, "the rest": 1}, "shares_within_0.3_eV_of_the_conduction_band_bottom_percent": {"V 3d": 76, "O 2p": 19, "Ca 3d": 2, "the rest": 3}, "shares_of_the_highest_filled_state_percent": {"O 2p": 97, "V 3d": 1, "Ca 3d": 1, "the rest": 1}, "shares_of_the_lowest_empty_state_percent": {"V 3d": 82, "O 2p": 13, "Ca 3d": 2, "the rest": 2}}, "structure": {"cell": {"a": 6.661, "b": 6.942, "c": 7.023, "alpha": 85.83, "beta": 63.81, "gamma": 82.68}, "sites": [["Ca", "2i", 0.236, 0.448, 0.2374], ["Ca", "2i", 0.244, 0.841, 0.8293], ["V", "2i", 0.2246, 0.9492, 0.3447], ["V", "2i", 0.3021, 0.3335, 0.7337], ["O", "2i", 0.0384, 0.9045, 0.63], ["O", "2i", 0.1402, 0.1809, 0.9214], ["O", "2i", 0.1555, 0.4465, 0.6036], ["O", "2i", 0.2547, 0.7861, 0.1711], ["O", "2i", 0.3643, 0.5061, 0.8603], ["O", "2i", 0.3886, 0.1294, 0.2379], ["O", "2i", 0.4524, 0.8, 0.4364]], "relaxed_in": "r²SCAN", "starting_structure": "a calculated one from the Materials Project"}, "ground_state": {"method": "r²SCAN", "program": "our DFT code", "energy_above_hull_meV_per_atom": 0, "magnetic_order": "none"}, "run_times": {"this_property": ["Our DFT code, r²SCAN single point with density of states, 2 runs (22 atoms, 80 k-points, 720-point k-mesh for the density of states): 75 to 85 s each on 16 vCPUs.", "Of these, the runs added for the analysis of the shells used 23 vCPU-minutes.", "Of these, the runs added for the analysis of the band edges used 20 vCPU-minutes."]}}